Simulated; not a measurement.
{"formula": "MnTiCl6", "space_group": "P-31m", "property": "effective masses", "method": {"name": "r²SCAN+U+rVV10 without spin–orbit coupling or phonons, as the bare bands' conductivity masses, averaged over each edge's carriers at 300 K", "program": "The DFT code and BoltzTraP2 26.3.1"}, "notes": ["A carrier's mass is the harmonic mean over directions.", "The distance to the next band is the least at one k-point, among the states within 0.1 eV of the edge.", "The moments are held in their order, which a real crystal may have lost at 300 K. Another order, even of nearly the same energy, can halve or double a heavy mass.", "Values are capped at 50 mₑ. A heavier mass is only rough, and the interpolation's noise can make it far too light.", "These masses can depend strongly on the U, and with the same U two codes differed by a quarter in one of our tests. Real carriers in such a crystal may hop as small polarons, which are left out.", "The remaining notes are on the crystal's structure and ground state.", "In our tests on five chlorides and bromides, the gap in r²SCAN with a U was up to 1.5 eV too narrow.", "r²SCAN+U+rVV10 can choose the wrong magnetic order, or give one to a crystal that really has none."], "caution": "Some of these results are doubtful; see the notes after them.", "structure": {"cell": {"a": 6.132, "c": 6.161}, "sites": [["Mn", "1a", 0, 0, 0], ["Ti", "1b", 0, 0, 0.5], ["Cl", "6k", 0.3083, 0, 0.2712]], "relaxed_in": "r²SCAN+U+rVV10 (U = 1.7 eV on Mn and 1.4 eV on Ti)", "starting_structure": "a calculated one from the Alexandria database"}, "values": {"electron_mass_mₑ": 12, "electron_masses_by_direction_mₑ": {"in the ab plane": "over 50", "along c": 4.2}, "electron_density_of_states_mass_mₑ": 16, "effective_density_of_conduction_states_at_300_K_per_cm3": 1.6e+21, "distance_to_the_next_conduction_band_of_its_spin_eV": 0.12, "hole_mass_mₑ": 10, "hole_masses_by_direction_mₑ": {"in the ab plane": 7.9, "along c": 29}, "hole_density_of_states_mass_mₑ": 10, "effective_density_of_valence_states_at_300_K_per_cm3": 7.9e+20, "distance_to_the_next_valence_band_of_its_spin_eV": 0.0}, "ground_state": {"method": "r²SCAN+U+rVV10", "program": "dft", "energy_above_hull_meV_per_atom": 62, "magnetic_order": "antiferromagnetic"}, "notes_on_the_results": {"notes": ["Electrons: 180 mₑ in the ab plane and 4.24 along c, with a harmonic mean of 12.1. Their density-of-states mass, with all bands and valleys, is 15.9 mₑ. At the edge's own wavevector, the next band of its spin lies 0.23 eV higher. Among the states within 0.1 eV of the edge, that vertical distance falls to about 0.12 eV.", "Two bands of one spin meet at the valence top, to within 5 meV.", "The magnetic cell is twice as large as the crystal's primitive cell. That folds the bands, so the next band can be the same one, brought from another wavevector.", "The remaining notes are on the crystal's structure and ground state.", "The crystal's relaxation began in space group C2/m with 8 atoms in the primitive cell, and ended within 0.03 Å of the higher symmetry of space group P-31m."], "on_the_method": {"known_error": "We have no test on magnets or on bands as narrow as its electrons' and holes', whose masses depend strongly on the functional and the U, and whose real carriers often hop as small polarons."}}, "run_times": {"this_property": ["r²SCAN+U+rVV10 single point with band energies, 5 runs (16 atoms, 96 k-points, spin-polarised): from 28 s (bands at 1 k-point) to 97 s (bands at 320 k-points) on 16 vCPUs, summing to 4.1 min.", "BoltzTraP2, band interpolation and Boltzmann transport (16 atoms, 16 bands, 133 irreducible k-points): 6 s on 4 vCPUs (AMD EPYC).", "Together these used 65 vCPU-minutes."]}}